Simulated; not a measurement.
{"formula": "Li2Sn(OH)6·2H2O", "space_group": "P2_1/c", "property": "effective masses", "method": {"name": "r²SCAN+rVV10 without spin–orbit coupling or phonons, as the bare bands' conductivity masses, averaged over each edge's carriers at 300 K", "program": "The DFT code and BoltzTraP2 26.3.1", "known_error": "We have no test on bands as narrow as its holes', whose masses depend strongly on the functional, and whose real carriers often hop as small polarons, while in our tests the electrons' masses of 12 semiconductors were 8% off HSE06's."}, "notes": ["A carrier's mass is the harmonic mean over directions.", "The distance to the next band is the least at one k-point, among the states within 0.1 eV of the edge.", "A density-of-states mass gives the effective density of states at 300 K, and can lie under the conductivity mass where a band isn't parabolic.", "Coordinates of k are in the reciprocal axes of the conventional cell.", "The remaining notes are on the crystal's structure and ground state.", "The gap in r²SCAN+rVV10 is typically 20 to 30% too narrow, by our tests."], "structure": {"cell": {"a": 6.043, "b": 10.284, "c": 5.957, "beta": 117.98}, "sites": [["Li", "4e", 0.3274, 0.0665, 0.655], ["Sn", "2a", 0, 0, 0], ["O", "4e", 0.0896, 0.1165, 0.7721], ["O", "4e", 0.2111, 0.1202, 0.3074], ["O", "4e", 0.3261, 0.6057, 0.6051], ["O", "4e", 0.3497, 0.6281, 0.1792], ["H", "4e", 0.0646, 0.6227, 0.8894], ["H", "4e", 0.1507, 0.2103, 0.2885], ["H", "4e", 0.3014, 0.6972, 0.6328], ["H", "4e", 0.3594, 0.6242, 0.3515], ["H", "4e", 0.477, 0.1314, 0.3036]], "relaxed_in": "r²SCAN+rVV10", "starting_structure": "a measured one from the Crystallography Open Database"}, "values": {"electron_mass_mₑ": 0.52, "electron_masses_by_direction_mₑ": {"along b": 0.51, "at 5° from [10−1]": 0.52, "at 6° from [101]": 0.53}, "electron_mass_within_layers_mₑ": 0.53, "electron_density_of_states_mass_mₑ": 0.51, "effective_density_of_conduction_states_at_300_K_per_cm3": 9.2e+18, "conduction_bottom_at": "Γ", "distance_to_the_next_conduction_band_eV": 1.23, "hole_mass_mₑ": 14, "hole_masses_by_direction_mₑ": {"at 5° from c": 6.7, "at 5° from the normal to the bc plane": 28, "along b": 30}, "hole_mass_within_layers_mₑ": 11, "hole_density_of_states_mass_mₑ": 11, "effective_density_of_valence_states_at_300_K_per_cm3": 9.6e+20, "valence_top_at": "zone-boundary point k = (0.5, 0, 0)", "distance_to_the_next_valence_band_eV": 0.0}, "ground_state": {"method": "r²SCAN+rVV10", "program": "dft", "energy_above_hull_meV_per_atom": 0, "magnetic_order": "none"}, "run_times": {"this_property": ["r²SCAN+rVV10 single point with band energies, 5 runs (42 atoms, 32 k-points): from 12 s (bands at 65 k-points) to 36 s (bands at 243 k-points) on 16 vCPUs (AMD EPYC), summing to 1.9 min.", "BoltzTraP2, band interpolation and Boltzmann transport (42 atoms, 13 bands, 411 irreducible k-points): 9 s on 4 vCPUs (AMD EPYC).", "Together these used 30 vCPU-minutes."]}}